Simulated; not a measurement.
{"formula": "C15H15BrN2O3", "space_group": "P-1", "property": "refractive index and optical absorption", "method": {"name": "r²SCAN+rVV10 by independent particles, moved to HSE06's gap, without excitons, local fields, phonons or spin–orbit coupling", "program": "dft", "known_error": "In our tests on three crystals of molecules or rare-gas atoms the refractive index was 6 to 9% too high, partly because their relaxed cells are denser than the measured ones."}, "notes": ["Local fields, which are strong in a molecule or a molecular ion, would lower the index most along its bonds, and can halve the birefringence, though they hardly changed a carbonate's.", "The onsets rest on HSE06's gap, which is too narrow in such crystals, and leave out excitons, which lower a real edge and so take back much of that error, or reverse it. In our two tests, that gap lay 0.3 and 0.4 eV above the measured edge of absorption.", "Coordinates of k are in the reciprocal axes of the conventional cell.", "The remaining notes are on the crystal's structure and ground state.", "In a crystal of molecules, the gap in r²SCAN+rVV10 was typically 35 to 45% narrower than by G₀W₀ in our tests."], "values": {"refractive_index_at_long_wavelengths": 1.78, "electronic_permittivity": 3.16, "refractive_index_at_589_nm": 1.83, "refractive_index_at_589_nm_by_polarisation": {"at 33° from a": 1.62, "at 47° from b": 1.8, "at 44° from c": 2.04}, "birefringence_at_long_wavelengths": 0.355, "birefringence_at_589_nm": 0.427, "abbe_number": 19, "onset_of_direct_absorption_at_1_per_μm_eV": 3.99, "onset_above_band_gap_eV": 0.08, "onset_of_direct_absorption_at_10_per_μm_eV": 4.09, "direct_absorption_at_589_nm_per_μm": 0, "efficiency_of_an_ideal_solar_cell_0.5_μm_thick_by_direct_absorption_percent": 0.0}, "structure": {"cell": {"a": 7.381, "b": 8.064, "c": 12.27, "alpha": 71.17, "beta": 87.22, "gamma": 79.39}, "sites": [["C", "2i", 0.0056, 0.2226, 0.1617], ["C", "2i", 0.0302, 0.1556, 0.2911], ["C", "2i", 0.1762, 0.7754, 0.5517], ["C", "2i", 0.208, 0.1467, 0.8293], ["C", "2i", 0.2006, 0.2486, 0.7138], ["C", "2i", 0.2446, 0.5767, 0.9732], ["C", "2i", 0.24, 0.6385, 0.7592], ["C", "2i", 0.2468, 0.6352, 0.1627], ["C", "2i", 0.2743, 0.7031, 0.0358], ["C", "2i", 0.2873, 0.742, 0.2357], ["C", "2i", 0.3032, 0.8721, -0.0113], ["C", "2i", 0.3159, 0.9757, 0.8673], ["C", "2i", 0.3089, 0.1813, 0.6367], ["C", "2i", 0.4274, 0.9136, 0.7881], ["C", "2i", 0.4246, 1.0164, 0.6727], ["H", "2i", 0.0226, 0.0133, 0.3234], ["H", "2i", 0.0658, 0.7608, 0.5013], ["H", "2i", 0.163, 0.1759, 0.315], ["H", "2i", 0.1126, 0.3784, 0.6851], ["H", "2i", 0.1266, 0.1973, 0.8916], ["H", "2i", 0.1609, 0.485, 0.0278], ["H", "2i", 0.2996, 0.6803, 0.5473], ["H", "2i", 0.2065, 0.8765, 0.207], ["H", "2i", 0.2065, 0.9107, 0.5159], ["H", "2i", 0.2566, 0.6745, 0.3249], ["H", "2i", 0.3008, 0.95, 0.0462], ["H", "2i", 0.3732, 0.4945, 0.9592], ["H", "2i", 0.4326, 0.7534, 0.229], ["H", "2i", 0.4898, 0.0331, 0.3883], ["H", "2i", 0.4826, 0.2154, 0.184], ["O", "2i", 0.1082, 0.1806, 0.0906], ["O", "2i", 0.1888, 0.4954, 0.206], ["O", "2i", 0.3879, 0.5449, 0.7555], ["N", "2i", 0.1237, 0.739, 0.6706], ["N", "2i", 0.1579, 0.6614, 0.8608], ["Br", "2i", 0.3009, 0.32, 0.4781]], "relaxed_in": "r²SCAN+rVV10", "starting_structure": "a measured one from the Crystallography Open Database"}, "ground_state": {"method": "r²SCAN+rVV10", "program": "dft", "energy_above_hull_meV_per_atom": 231, "magnetic_order": "none"}, "notes_on_the_results": {"notes": ["Every transition is moved up by 0.90 eV, which makes the least direct gap 3.99 eV, as in HSE06. The band gap in HSE06 is 3.91 eV, and without phonons nothing is absorbed between the two.", "The transition across r²SCAN+rVV10's least direct gap, at the zone-boundary point k = (0, 0.5, 0.5), is forbidden or nearly so: its Kane energy 2|p|²/m is under 0.01 eV. The first transition at that point whose mean Kane energy is 1 eV or more lies 0.19 eV higher.", "Some polarisation reaches 1 per μm at 3.99 eV, and at 4.47 eV all of them do, a spread of 0.48 eV. The first polarisation lies at 46° from c and the last at 26° from a, 86° apart.", "Up to 11 eV, the mean ε₂, smoothed by 0.1 eV, has peaks of 4.8 at 4.3 eV, 2.3 at 6.7 eV, 1.7 at 7.6 eV and 1.9 at 9.1 eV.", "The remaining notes are on the crystal's structure and ground state.", "Its volume ends 9% smaller than in the measured structure from which it began. The calculation leaves out thermal and zero-point expansion."]}, "run_times": {"this_property": ["HSE06 single point with band energies (72 atoms, 12 k-points, bands at 6 k-points): 50 s on 32 vCPUs (Intel Xeon).", "r²SCAN+rVV10 single point with independent-particle optics (72 atoms, 32 k-points, 8-point k-mesh for the optics, 278 bands, k·p interpolation between the k-points): 75 s on 16 vCPUs (Intel Xeon).", "r²SCAN+rVV10 single point with independent-particle optics (72 atoms, 32 k-points, 1 k-point for the optics, 99 empty bands): 65 s on 16 vCPUs (Intel Xeon).", "Together these used 64 vCPU-minutes."]}}